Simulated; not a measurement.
{"formula": "Sn2Se3S", "space_group": "Pm", "property": "refractive index and optical absorption", "method": {"name": "r²SCAN+rVV10 by independent particles, moved to HSE06's gap, without excitons, local fields, phonons or spin–orbit coupling", "program": "dft", "known_error": "In our tests on 54 crystals with direct gaps over 1.2 eV, it missed the refractive index measured below the gap by 3% on average, while Abbe numbers were about a quarter too high, and absorption near the edge was often only half the measured."}, "notes": ["Local fields would lower the index and the absorption most for light polarised perpendicular to its layers. In our tests on four layered semiconductors, that index less the one within the layers was 0.2 to 0.6 too high, so a large birefringence may be half the real one, and a small one many times too small or of the wrong sign.", "The onsets share the error of HSE06's gap. In our tests on 150 semiconductors to which it gave 1 to 4 eV, HSE06 missed the measured gap by 0.3 eV on average, and was up to about 1 eV too narrow in ionic ones.", "Coordinates of k are in the reciprocal axes of the conventional cell."], "caution": "Some of these results are doubtful; see the notes after them.", "structure": {"cell": {"a": 6.179, "b": 3.786, "c": 6.551, "beta": 89.97}, "sites": [["Sn", "1a", 0, 0, 0], ["Sn", "1b", 0.0035, 0.5, 0.4957], ["Se", "1a", 0.2595, 0, 0.3298], ["Se", "1a", 0.7449, 0, 0.6635], ["Se", "1b", 0.2568, 0.5, 0.8321], ["S", "1b", 0.7692, 0.5, 0.1662]], "relaxed_in": "r²SCAN+rVV10", "starting_structure": "a calculated one from the Open Quantum Materials Database"}, "values": {"refractive_index_at_long_wavelengths": 2.96, "electronic_permittivity": 8.78, "refractive_index_at_589_nm": 3.56, "refractive_index_at_589_nm_by_polarisation": {"along b": 3.47, "nearly perpendicular to the ab plane": 3.52, "at 5° from a": 3.68}, "birefringence_at_long_wavelengths": 0.095, "birefringence_at_589_nm": 0.212, "abbe_number": null, "onset_of_direct_absorption_at_1_per_μm_eV": 1.94, "onset_above_band_gap_eV": 0.57, "onset_of_direct_absorption_at_10_per_μm_eV": 2.29, "direct_absorption_at_589_nm_per_μm": 4.0, "efficiency_of_an_ideal_solar_cell_0.5_μm_thick_by_direct_absorption_percent": 17.0}, "ground_state": {"method": "r²SCAN+rVV10", "program": "dft", "energy_above_hull_meV_per_atom": 6, "magnetic_order": "none"}, "notes_on_the_results": {"notes": ["Every transition is moved up by 0.39 eV, which makes the least direct gap 1.50 eV, as in HSE06. The band gap in HSE06 is 1.36 eV, and without phonons nothing is absorbed between the two.", "The transition across r²SCAN+rVV10's least direct gap, at a point near k = (0.33, 0, −0.12), is weak: its Kane energy 2|p|²/m is 0.04 eV, as a mean over polarisations. The first transition at that point whose mean Kane energy is 1 eV or more lies 2.44 eV higher.", "Direct absorption that is under 1 per μm, but can still matter in a thick piece, begins at the least direct gap of 1.50 eV.", "Some polarisation reaches 1 per μm at 1.91 eV, and at 1.99 eV all of them do, a spread of 0.08 eV. The first polarisation lies along b and the last nearly perpendicular to the ab plane, 90° apart.", "Up to 9 eV, the mean ε₂, smoothed by 0.1 eV, has peaks of 6.3 at 3.1 eV, 11 at 4.6 eV and 16 at 5.9 eV.", "Light of 589 nm lies above the direct gap, so the index there is the real part of a complex one, which we haven't tested and which can change fast with the wavelength. The mean index rises by 0.1303 from 656 to 486 nm, for an Abbe number of 19.7, which doesn't count, since the crystal absorbs at or near those wavelengths.", "Sunlight (AM1.5G) offers 34.2 mA/cm² above the band gap of 1.36 eV, of which a film 500 nm thick on a mirror, with no reflection at its front, absorbs 17.5 by direct transitions. With only the radiative loss of a perfect absorber with that gap, a film's efficiency would be 17.0%.", "The remaining notes are on the crystal's structure and ground state.", "At its size, the gap in r²SCAN+rVV10 is typically 20 to 40% too narrow, by our tests, and can be under half the real one."]}, "run_times": {"this_property": ["HSE06 single point with band energies (6 atoms, 96 k-points, bands at 9 k-points): 27 s on 16 vCPUs (AMD EPYC).", "r²SCAN+rVV10 single point with independent-particle optics (6 atoms, 108 k-points, 70 bands, k·p interpolation between the k-points): 32 s on 4 vCPUs (AMD EPYC).", "r²SCAN+rVV10 single point with independent-particle optics (6 atoms, 108 k-points, 1 k-point for the optics, 10 empty bands): 22 s on 4 vCPUs (AMD EPYC).", "Together these used 11 vCPU-minutes."]}}